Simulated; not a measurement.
{"formula": "CaZrO3", "space_group": "Pnma", "property": "the elastic constants, and the bulk, shear and Young's moduli", "method": {"name": "small strains, starting from the crystal as relaxed in r²SCAN+D4", "program": "our DFT code", "run_in": "r²SCAN+D4", "as_run": ["Our DFT code strained the relaxed crystal, in r²SCAN+D4."], "in_general": "The cell is strained slightly along each independent direction, its atoms are relaxed, and the elastic constants are read from the stresses, in the ground state's own method and magnetic order. The moduli are Hill's means for a dense polycrystal at 0 K. They say how a perfect crystal gives at first, and nothing of when it yields or breaks. Our DFT code, VASP or ABINIT gives the forces and stresses, and our own scripts fit the constants to them. Outside our DFT code they also relax the atoms, and they correct VASP's stress for its cutoff."}, "notes": ["Our DFT code strained the relaxed crystal, in r²SCAN+D4."], "values": {"bulk_modulus_in_GPa": 165, "shear_modulus_in_GPa": 94, "Young's_modulus_in_GPa": 238}, "structure": {"cell": {"a": 5.76, "b": 7.997, "c": 5.568}, "sites": [["Ca", "4c", 0.0517, 0.25, 0.4863], ["Zr", "4a", 0, 0, 0], ["O", "4c", 0.458, 0.25, 0.6083], ["O", "8d", 0.1999, 0.5575, 0.6972]], "relaxed_in": "r²SCAN+D4", "starting_structure": "a measured one from the Crystallography Open Database"}, "notes_on_the_results": {"notes": ["Elastic constants in GPa (atoms relaxed under strains of about 1%, x along a and y in the plane of a and b): C₁₁ = 315, C₁₂ = 91.9, C₁₃ = 120, C₂₂ = 296, C₂₃ = 91.2, C₃₃ = 271, C₄₄ = 85.2, C₅₅ = 98.9, C₆₆ = 97.3.", "A polycrystal, by Hill's mean: bulk modulus 165 GPa, shear modulus 94.5 GPa, Young's modulus 238 GPa, Poisson's ratio 0.26.", "A scan of these strained cells with the program dftd4 found no sharp step in D4."]}, "run_times": {"this_calculation": ["Our DFT code, r²SCAN+D4 relaxation in a fixed cell for the elastic constants, 7 runs (20 atoms, 72 k-points): from 9 s (3 steps) to 46 s (4 steps) on 16 vCPUs (AMD EPYC), summing to 2.4 min.", "dftd4, D4 dispersion coefficients under strain (20 atoms): 1 s on 4 vCPUs (Intel Xeon).", "Together these used 38 vCPU-minutes."]}}